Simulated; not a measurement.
{"property": "formation energy and charge levels of a defect in a 2D semiconductor or insulator", "host": "monolayer TiS₃ (ZrSe₃ type)", "formula": "TiS3", "defect": "the atoms of O₂ on an outer site of S", "symbol": "O₂_S", "series": ["Groups on an outer site of S, in monolayer TiS₃, with what is put in changing", "Monolayers with O₂ on the site of an anion, with the host changing"], "method": "Plane-wave PAW DFT in our DFT code, on a free-standing monolayer that repeats only in its plane, with no symmetry and no vibrations. r²SCAN+rVV10 made 113 rough relaxations in a cell of 64 sites at one k-point, from different sites, remade bonds, random moves and net spins, and from the lowest neutral shapes among 120 relaxations in a learned potential. The search had no starts from the learned potential PET-MAD. In 3,051 other cases its starts gave a neutral form over 0.1 eV (4% of a typical gap) below the other first starts' in 1.0%, and such a form of another defect in 2.4%. That test covered only neutral states. r²SCAN+rVV10 relaxed the lowest few at each charge in the main cell of 192 sites at Γ, and HSE06, which has no dispersion here, relaxed the lowest few of those, and each charge's shape at the next. r²SCAN+rVV10 also tried HSE06's lowest. rev-vdW-DF2 relaxed only r²SCAN+rVV10's lowest, or failing that HSE06's. Each of these three functionals has its own lattice, which is held. Forces were brought under 0.025 eV/Å. The charges from −2 to +2 were tried. The screened hybrid is a single point on HSE06's structure. It is r²SCAN with a share of exact exchange that follows the sheet's calculated screening, from 8% at short range to 100% at long range. Spin–orbit coupling is only in the values that name it, which are single points with any moment along the normal. Each listed charge's lowest state in the main cell was tested by our DFT code's search for lower electronic states. A charged cell is corrected to a lone defect by our own form of the dielectric-slab correction (after Komsa and others, Phys. Rev. X 4, 031044), with r²SCAN+rVV10's static polarisabilities and the far atoms' potentials.", "lab_check_and_known_error": "This kind missed its lab check for levels, sites and ionisation energies, and passed it for the type of doping. The levels were measured by tunnelling in Mo and W dichalcogenides on substrates, while these sheets are free, and are themselves uncertain by 0.1 to 0.35 eV. With spin–orbit shifts added, HSE06's one-electron levels missed 21 measured depths by 0.30 eV on average (14% of the gap, against a mark of 10%), mostly by being shallower, and ordered 87% of clearly different pairs rightly. Its charge transition levels missed 12 by 0.29 eV (15%), the screened hybrid's by 0.27 (14%), and both ordered only 55% rightly. HSE06 had the measured type of doping in 24 of 26 cases, and the site, shape or spin in 10 of 14, some of them measured on thicker crystals, and two hosts' ionisation energies missed by 3% on average. Before doubtful measurements were set aside those were 25 of 29, 10 of 15 and, for three hosts, 6%. No formation energy was checked against a measurement. In r²SCAN+rVV10, and mostly in Mo and W dichalcogenides, a cell about twice as large moved formation energies and levels by 0.02 eV on average (under 1% of the mean energy or gap), though a shallow carrier's can move by 0.2. In that functional VASP repeated 49 formation energies to 0.02 eV on average (0.7% of their mean size), and 99 levels to under 0.01 eV (0.3% of the gap). In 59 cases from across this kind, a search with three times the starts found an HSE06 state that was over 0.1 eV lower (4% of a typical gap) at 10 of 195 charges, by up to 0.85 eV, though at none in a Mo or W dichalcogenide.", "definitions": "A defect counts as named while its guests stay near their sites and no other atom leaves its own by most of a bond. Other defects of the same atoms, such as swaps, weren't searched in full. Charge transition levels are thermodynamic, between the lowest shapes and spins found at each charge, and include the weakly screened energy of charging a sheet in vacuum. Of the band gaps, only the screened hybrid's and G₀W₀'s have that energy too, so a level just beyond another method's edge (a negative depth) can be inside a free sheet's gap. The screened hybrid's depths can be a few tenths of an eV too large, as its gap is mostly wider than G₀W₀'s and lacks spin–orbit coupling. A substrate or a dielectric would narrow the gap, and make donors and acceptors shallower. A carrier spreads over the cell if its mean weight on the outer half of the atoms is over 60% of that on all. A charge that is only such a carrier isn't counted, and a method that doesn't hold a charge has no value for its levels. A defect that is positive at mid-gap acts as a donor, and one that is negative as an acceptor, while a neutral one may still be a deep trap. There two charges are given where a level lies within 0.1 eV, and a neutral defect's spread carrier counts as given up. The screening length is 2π times the in-plane polarisability. One-electron levels are Kohn–Sham eigenvalues above that method's valence band, aligned by the far atoms with no charge correction. They're among the ten bands on either side of the last filled one, less those that spread over the cell. Without spin or spin–orbit coupling each holds two electrons. HSE06's solid reservoirs have r²SCAN+rVV10's cells, which are scaled to its own minimum unless they hold layers, chains or molecules. In a limit that is rich in one of the host's elements, the monolayer sets the other's, and no further compound is considered. A method in which the monolayer is unstable against its elements has no such limits. Heights count from the bent sheet, and nearest atoms are in Å from the defect's middle, with z along the normal. Moments are Hirshfeld's. A small v is a vacancy.", "notes": ["O₂_S(+2) fits the model of its charge poorly, so its correction is less sure.", "In HSE06 the level to the charge -1 lies well inside the conduction band, and isn't listed.", "In HSE06 the level to the charge -2 lies well inside the conduction band, and isn't listed.", "In the screened hybrid the charge +2 is stable over less than 0.15 eV, which is within the method's error."], "host_values": {"lattice_constants_Å": {"HSE06": [3.395, 5.007], "r²SCAN+rVV10": [3.401, 5.007], "rev-vdW-DF2": [3.396, 4.993]}, "bonds_in_HSE06_Å": {"S–S": [2.03], "Ti–S": [2.44, 2.47, 2.66]}, "band_gap_eV": {"HSE06": 1.09, "screened hybrid": 1.51, "r²SCAN+rVV10": 0.52, "rev-vdW-DF2": 0.3, "r²SCAN+rVV10 with spin–orbit coupling": 0.52, "G₀W₀ from r²SCAN, on HSE06's structure": 1.37}, "valence_band_from_the_vacuum_eV": {"HSE06": -5.76, "screened hybrid": -6.03, "r²SCAN+rVV10": -5.59, "rev-vdW-DF2": -5.58, "r²SCAN+rVV10 with spin–orbit coupling": -5.59}, "static_screening_length_in_r²SCAN+rVV10_Å": 69.6, "formation_energy_eV_per_formula_unit": {"HSE06": -4.48, "r²SCAN+rVV10": -4.47, "rev-vdW-DF2": -4.16}}, "formation_energy_when_neutral_eV": {"from O₂ gas and α-S": {"HSE06": -2.52, "r²SCAN+rVV10": -2.79, "rev-vdW-DF2": -2.76}, "on the two limits": "They are lower bounds, since a guest's own compounds with the host's elements may form first, which can raise them by several eV.", "Ti-rich, with O from O₂ gas": {"HSE06": -4.01, "r²SCAN+rVV10": -4.28, "rev-vdW-DF2": -4.15}, "S-rich, with O from O₂ gas": {"HSE06": -2.52, "r²SCAN+rVV10": -2.79, "rev-vdW-DF2": -2.76}}, "agreement_of_the_methods": "HSE06, r²SCAN+rVV10 and rev-vdW-DF2 agree on the sign of the formation energy from the elements, and span 0.27 eV, or 10% of the largest. HSE06, screened hybrid, r²SCAN+rVV10 and rev-vdW-DF2 agree on its charge at mid-gap. From the vacuum, the 4 functionals' (+2/+1) levels span 0.30 eV, or 27% of HSE06's gap. From the vacuum, the 4 functionals' (+1/0) levels span 0.07 eV, or 6% of HSE06's gap. From the vacuum, the 4 functionals' (+2/0) levels span 0.15 eV, or 14% of HSE06's gap.", "states": [{"charge": 2, "method": "HSE06", "net_spin_μB": 0, "structure": "One S lies 1.10 Å outwards and 0.91 Å sideways from a site of S, with 2 O at 1.43 and 1.58 Å, 1 S at 2.34 Å and 1 Ti at 3.13 Å. From it, that site's other neighbours are 1 Ti at 3.47 Å. One S lies 0.54 Å outwards and 1.04 Å sideways from a site of S, with 2 S at 2.02 and 2.34 Å and 1 Ti at 2.50 Å. From it, that site's other neighbours are 1 Ti at 3.81 Å. One O lies 1.70 Å outwards and 0.55 Å sideways from a site of S, with 1 S at 1.43 Å. From it, that site's other neighbours are 2 Ti at 3.79 and 4.27 Å. One O lies 0.44 Å inwards and 0.93 Å sideways from a site of S, with 1 S at 1.58 Å and 2 Ti at 2.17 Å.", "Bader_charges_e": ["S +2.13", "S -0.20", "O -1.26", "O -1.37"], "charge_correction_eV": 2.79, "nearest_atoms": ["S -0.82 0.19 3.81", "S 1.27 -0.69 3.26", "O -0.55 1.46 4.41", "O -1.13 0.41 2.27", "S 2.14 1.06 2.73", "Ti 0.62 0.23 1.03", "Ti -2.92 0.34 1.05", "Ti 4.21 0.34 1.06", "S -1.09 -3.57 2.74", "S -1.12 0.33 -0.62", "S -1.10 4.24 2.76", "S 2.32 -3.64 2.79", "S 3.97 -2.13 0.42", "S -4.35 -0.68 2.70", "S 5.58 -0.67 2.73", "S 0.58 2.75 0.37", "S -2.76 -2.13 0.37", "S -4.38 1.35 2.69", "S 0.59 -2.15 0.37", "S -2.76 2.80 0.37", "S 2.36 0.30 -0.57"]}, {"charge": 1, "method": "HSE06", "net_spin_μB": 1, "structure": "One S lies 1.08 Å outwards and 0.82 Å sideways from a site of S, with 2 O at 1.44 and 1.58 Å, 1 S at 2.34 Å and 1 Ti at 3.16 Å. From it, that site's other neighbours are 1 Ti at 3.44 Å. One S lies 0.52 Å outwards and 0.98 Å sideways from a site of S, with 2 S at 2.02 and 2.34 Å and 1 Ti at 2.49 Å. From it, that site's other neighbours are 1 Ti at 3.64 Å. One O lies 1.75 Å outwards and 0.47 Å sideways from a site of S, with 1 S at 1.44 Å. From it, that site's other neighbours are 2 Ti at 3.85 and 4.23 Å. One O lies 0.44 Å inwards and 0.96 Å sideways from a site of S, with 1 S at 1.58 Å and 2 Ti at 2.16 and 2.20 Å.", "largest_moments_μB": ["Ti 0.74", "Ti 0.09", "Ti 0.06"], "Bader_charges_e": ["S +2.12", "S -0.22", "O -1.26", "O -1.38"], "charge_correction_eV": 0.71, "nearest_atoms": ["S -0.82 0.13 3.79", "S 1.33 -0.63 3.25", "O -0.62 1.37 4.48", "O -1.11 0.42 2.27", "S 2.12 1.17 2.78", "Ti -2.90 0.38 1.06", "Ti 0.70 0.29 1.03", "Ti 4.14 0.41 1.19", "S -1.08 -3.52 2.73", "S -1.10 0.37 -0.61", "S -1.09 4.27 2.75", "S 2.32 -3.59 2.78", "S -4.33 -0.64 2.71", "S -4.36 1.39 2.69", "S 3.98 -2.13 0.41", "S 0.59 2.81 0.37", "S 5.60 -0.63 2.81", "S -2.75 -2.09 0.37", "S -2.76 2.84 0.37", "S 0.59 -2.11 0.37", "S 2.37 0.35 -0.57"]}, {"charge": 0, "method": "HSE06", "net_spin_μB": 0, "structure": "One O lies 0.90 Å sideways from a site of S, with 1 S at 1.57 Å and 1 Ti at 1.94 Å. From it, that site's other neighbours are 1 Ti at 3.39 Å. One O lies 2.74 Å from the sheet's middle plane, with 1 S at 1.55 Å and 1 Ti at 1.92 Å. Of the host's atoms, these have drawn apart: S–Ti from 2.47 to 3.20 Å.", "Bader_charges_e": ["O -1.22", "O -1.32"], "nearest_atoms": ["O 0.91 0.83 2.87", "O -0.91 -0.83 2.78", "S 0.53 -0.63 3.28", "Ti -1.91 -0.17 1.28", "Ti 1.91 -0.02 1.44", "S -3.67 -1.14 2.78", "S 3.77 0.98 2.81", "S 0.03 3.82 2.84", "S 1.78 2.42 0.49", "S -1.75 -2.61 0.45", "S -3.45 0.87 2.81", "S -1.69 2.34 0.53", "S 0.03 -0.10 -0.23", "S 3.58 -1.03 2.91", "S 0.00 -4.01 2.80"], "next_states_found": [{"higher_by_eV": {"HSE06": 1.29}, "net_spin_μB": 0, "structure": "One S lies 1.08 Å outwards and 0.84 Å sideways from a site of S, with 2 O at 1.44 and 1.57 Å, 1 S at 2.33 Å and 1 Ti at 3.14 Å. From it, that site's other neighbours are 1 Ti at 3.47 Å. One S lies 0.52 Å outwards and 1.01 Å sideways from a site of S, with 2 S at 2.02 and 2.33 Å and 1 Ti at 2.50 Å. From it, that site's other neighbours are 1 Ti at 3.79 Å. One O lies 1.78 Å outwards and 0.49 Å sideways from a site of S, with 1 S at 1.44 Å. From it, that site's other neighbours are 2 Ti at 3.85 and 4.28 Å. One O lies 0.44 Å inwards and 0.92 Å sideways from a site of S, with 1 S at 1.57 Å and 2 Ti at 2.17 and 2.21 Å."}, {"higher_by_eV": {"HSE06": 2.33}, "net_spin_μB": 0, "structure": "One O lies 0.70 Å inwards and 0.28 Å sideways from a site of S, with 2 Ti at 1.81 and 1.86 Å. From it, that site's other neighbours are 1 S at 2.48 Å. One O lies 2.77 Å from the sheet's middle plane, with 1 S at 1.56 Å and 1 Ti at 1.91 Å. Of the host's atoms, these have drawn together: S–S from 2.98 to 2.12 Å and Ti–Ti from 3.40 to 2.89 Å. Of the host's atoms, these have drawn apart: S–S from 2.03 to 2.54 Å, S–Ti from 2.47 to 3.20 Å and S–Ti from 2.47 to 3.67 Å. The sheet bends by 0.1 Å across the cell."}]}], "lowest_neutral_shapes_of_the_search": [{"method": "r²SCAN+rVV10, roughly, in the small cell", "above_the_lowest_eV": 0.0, "net_spin_μB": 0, "structure": "One O lies 0.06 Å inwards and 0.77 Å sideways from a site of S, with 1 S at 1.58 Å and 1 Ti at 1.96 Å. From it, that site's other neighbours are 1 Ti at 3.23 Å. One O lies 2.73 Å from the sheet's middle plane, with 1 S at 1.55 Å and 1 Ti at 1.95 Å. Of the host's atoms, these have drawn apart: S–Ti from 2.49 to 3.15 Å."}, {"method": "r²SCAN+rVV10, roughly, in the small cell", "above_the_lowest_eV": 0.03, "net_spin_μB": 0, "structure": "One O lies 0.47 Å inwards and 0.21 Å sideways from a site of S, with 1 S at 1.60 Å and 2 Ti at 2.05 and 2.41 Å. One O lies 2.77 Å from the sheet's middle plane, with 1 S at 1.56 Å and 1 Ti at 2.03 Å."}, {"method": "r²SCAN+rVV10, roughly, in the small cell", "above_the_lowest_eV": 0.04, "net_spin_μB": 0, "structure": "One O lies 0.33 Å inwards and 0.42 Å sideways from a site of S, with 1 S at 1.59 Å and 1 Ti at 2.00 Å. From it, that site's other neighbours are 1 Ti at 2.75 Å. One O lies 2.71 Å from the sheet's middle plane, with 1 S at 1.56 Å and 1 Ti at 1.99 Å. Of the host's atoms, these have drawn apart: S–Ti from 2.49 to 3.01 Å."}, {"method": "r²SCAN+rVV10, roughly, in the small cell", "above_the_lowest_eV": 0.12, "net_spin_μB": 0, "structure": "One S lies 2.09 Å from the sheet's middle plane, with 1 S at 2.02 Å and 1 Ti at 2.36 Å. One O lies 0.54 Å inwards and 0.37 Å sideways from a site of S, with 2 Ti at 1.78 and 1.87 Å. One O lies 0.04 Å beyond the sheet's outer plane of atoms, with 1 S at 1.61 Å and 1 Ti at 1.87 Å. A site of S is empty, and around it Ti–Ti is 3.00 Å, against 3.40 Å in the perfect sheet. Those two sites are 2.03 Å apart, in one plane of atoms. Of the host's atoms, these have drawn together: Ti–Ti from 3.40 to 3.00 Å. Of the host's atoms, these have drawn apart: S–Ti from 2.49 to 3.24 Å, S–Ti from 2.66 to 3.58 Å and S–Ti from 2.49 to 3.92 Å."}], "run_times": ["r²SCAN+rVV10 single point in our DFT code (64 atoms): 19 s on 4 vCPUs (AMD EPYC).", "r²SCAN+rVV10 rough relaxations of the search, up to eight in turn, in our DFT code, 21 runs (65 atoms): 59 to 1,630 s each on 4 vCPUs (AMD EPYC 9755).", "relaxations with a learned potential, and not DFT (65 atoms): 9 s on one shared H100.", "r²SCAN+rVV10 single point in our DFT code, 6 runs (192 to 193 atoms): 86 to 330 s each on 16 vCPUs (AMD EPYC, AMD EPYC 9755, AMD EPYC 9R45).", "r²SCAN+rVV10 relaxation in our DFT code, 13 runs (193 atoms): 263 to 1,019 s each on 16 vCPUs (AMD EPYC 9755).", "r²SCAN+rVV10 relaxation in our DFT code, in which at least one calculation stopped for want of memory (193 atoms): 537 s on 16 vCPUs (AMD EPYC 9755).", "r²SCAN+rVV10 relaxation in our DFT code (193 atoms): 19 s on one H100.", "HSE06 single point in our DFT code (192 atoms): 16 s on one H200.", "HSE06 relaxation in our DFT code, 13 runs (193 atoms): 19 to 90 s each on one H100.", "HSE06 search for a lower electronic state in our DFT code, 4 runs (193 atoms): 84 to 94 s each on one H100.", "r²SCAN+rVV10 search for a lower electronic state in our DFT code, in which at least one calculation stopped for want of memory, 4 runs (193 atoms): 563 to 765 s each on 16 vCPUs (AMD EPYC 9755).", "r²SCAN+rVV10 search for a lower electronic state in our DFT code, 4 runs (193 atoms): 31 to 43 s each on one H100.", "screened hybrid single point in our DFT code (192 atoms): 53 s on one H100.", "screened hybrid single point with a search for a lower electronic state in our DFT code, 4 runs (193 atoms): 82 to 224 s each on one H100.", "rev-vdW-DF2 single point in our DFT code (192 atoms): 164 s on 16 vCPUs (AMD EPYC 9755).", "rev-vdW-DF2 relaxation with a search for a lower electronic state in our DFT code, 4 runs (193 atoms): 265 to 788 s each on 16 vCPUs (AMD EPYC 9755).", "r²SCAN+rVV10 spin–orbit single point in our DFT code (192 atoms): 19 s on one H100.", "r²SCAN+rVV10 spin–orbit single point with a search for a lower electronic state in our DFT code, 4 runs (193 atoms): 33 to 68 s each on one H100.", "r²SCAN+rVV10 search for a lower electronic state in our DFT code (193 atoms): 1,154 s on 16 vCPUs (AMD EPYC 9755)."]}